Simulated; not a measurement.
{"formula": "TiAg3Zn4", "space_group": "P4/mmm", "property": "plasma frequency and Fermi velocity", "method": {"name": "r²SCAN", "program": "The DFT code and BoltzTraP2 26.3.1", "known_error": "In our tests on 28 metals, its plasma frequencies missed the measured ones by 13% in the median and were mostly too high, most of all in the magnets Fe and FeSn, at 1.7 and 2.6 times the measured."}, "notes": ["BoltzTraP2 interpolated the bands from 1500 irreducible k-points. The sums over the Fermi surface are at 300 K, without spin–orbit coupling. The plasma frequency is Drude's, unscreened. All electrons are taken to have one mean free path λ, which isn't calculated. Correlations that make electrons heavier are left out.", "These are the figures of the magnetic order that is given, and can change much with that order.", "The remaining notes are on the crystal's structure and ground state.", "r²SCAN can give a metal moments that are too large, or that the real one lacks, and can choose the wrong order."], "caution": "The crystal's structure or ground state is in some doubt; see the notes after the results.", "structure": {"cell": {"a": 2.891, "c": 14.856}, "sites": [["Ti", "1a", 0, 0, 0], ["Ag", "1b", 0, 0, 0.5], ["Ag", "2g", 0, 0, 0.25], ["Zn", "2h", 0.5, 0.5, 0.1259], ["Zn", "2h", 0.5, 0.5, 0.3741]], "relaxed_in": "r²SCAN", "starting_structure": "a calculated one from the Alexandria database"}, "values": {"plasma_frequency_eV": 5.53, "rms_fermi_velocity_1e5_m_per_s": 7.47, "resistivity_times_mean_free_path_1e-16_ohm_m2": 13.1, "lowest_plasma_frequency_eV": 4.25, "highest_plasma_frequency_eV": 6.07, "resistivity_times_mean_free_path_along_best_axis_1e-16_ohm_m2": 11.1, "resistivity_times_mean_free_path_along_worst_axis_1e-16_ohm_m2": 20.1}, "ground_state": {"method": "r²SCAN", "program": "dft", "energy_above_hull_meV_per_atom": 43, "magnetic_order": "antiferromagnetic", "kind_of_order_is_decided_in_this_method": false}, "notes_on_the_results": {"notes": ["The plasma frequency is 6.07 eV in the ab plane and 4.25 along c, with a root mean square of 5.53. On their own k-mesh, these sums have 0.33 states per eV and atom at the Fermi level.", "The resistivity times λ is 11.1 × 10⁻¹⁶ Ω m² in the ab plane and 20.1 along c, with a harmonic mean of 13.1.", "The remaining notes are on the crystal's structure and ground state.", "The magnetic order is undecided, since the lowest states are too close to rank with confidence."]}, "run_times": {"this_property": ["r²SCAN single point with band energies, 22 runs (16 atoms, 512 k-points, spin-polarised): from 31 s (bands at 49 k-points) to 79 s (bands at 130 k-points) on 16 vCPUs (AMD EPYC), summing to 21 min.", "BoltzTraP2, band interpolation and Boltzmann transport, 5 runs (16 atoms, 26 bands): from 16 s (49 irreducible k-points) to 40 s (1,500 irreducible k-points) on 4 vCPUs, summing to 2.5 min.", "Together these used 5.8 vCPU-hours."]}}